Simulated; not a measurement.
{"formula": "Zr5Ti2In5", "space_group": "C2/m", "property": "electric field gradients and quadrupole couplings", "method": {"name": "r²SCAN", "program": "dft", "known_error": "In our tests on 74 crystals, none a known magnet or with a U, 83 quadrupole couplings lay typically 10% from the measured ones, but small ones can be far off, and in four salts with nearly degenerate d orbitals Fe's Mössbauer splittings were mostly 1.6 to 3 times too large."}, "notes": ["The gradients are for atoms at rest. Vzz is the tensor's principal value of largest size. A coupling is the size of eQVzz/h, for the isotope's tabulated quadrupole moment Q (Stone, IAEA, INDC(NDS)-0833, 2021). A site's number counts its element's sites in the structure's order.", "Spin–orbit coupling is left out, which can move the gradients at and beside In. In our tests it moved some heavy elements' by next to nothing, and Bi's in Bi₂Se₃ by over half.", "The gradients are those of the magnetic state, whose order, uneven filling of the orbitals or slight distortion can give a site a gradient or an asymmetry that the structure's symmetry forbids. Where it makes a site's atoms differ, the largest is given. An NQR line leaves out the hyperfine field of that order, which would split it.", "The remaining notes are on the crystal's structure and ground state.", "r²SCAN can give a metal moments that are too large, or that the real one lacks, and can choose the wrong order."], "caution": "Some of these results are doubtful; see the notes after them.", "values": {"sites": {"Zr1": {"Vzz_1e21_V_per_m2": 1.13, "asymmetry": 0.88, "isotope": "91Zr", "quadrupole_coupling_size_MHz": 4.82, "highest_NQR_line_MHz": 1.3}, "Zr2": {"Vzz_1e21_V_per_m2": -2.5, "asymmetry": 0.83, "isotope": "91Zr", "quadrupole_coupling_size_MHz": 10.7, "highest_NQR_line_MHz": 2.9}, "Zr3": {"Vzz_1e21_V_per_m2": -5.15, "asymmetry": 0.13, "isotope": "91Zr", "quadrupole_coupling_size_MHz": 21.9, "highest_NQR_line_MHz": 6.55}, "Ti": {"Vzz_1e21_V_per_m2": 1.16, "asymmetry": 0.42, "isotope": "49Ti", "quadrupole_coupling_size_MHz": 6.95, "highest_NQR_line_MHz": 1.46}, "In1": {"Vzz_1e21_V_per_m2": -9.34, "asymmetry": 0.48, "Vzz_axis": "at 40° to its shortest bond (to Zr)", "isotope": "115In", "quadrupole_coupling_size_MHz": 174, "highest_NQR_line_MHz": 28.5}, "In2": {"Vzz_1e21_V_per_m2": -12.4, "asymmetry": 0.21, "Vzz_axis": "at 87° to its shortest bond (to In)", "isotope": "115In", "quadrupole_coupling_size_MHz": 232, "highest_NQR_line_MHz": 38.6}, "In3": {"Vzz_1e21_V_per_m2": -7.33, "asymmetry": 0.75, "Vzz_axis": "at 70° to its shortest bond (to Ti)", "isotope": "115In", "quadrupole_coupling_size_MHz": 137, "highest_NQR_line_MHz": 21.7}}}, "structure": {"cell": {"a": 15.265, "b": 3.372, "c": 11.413, "beta": 118.37}, "sites": [["Zr", "2a", 0, 0, 0], ["Zr", "4i", 0.0708, 0, 0.754], ["Zr", "4i", 0.2638, 0, 0.255], ["Ti", "4i", 0.1718, 0, 0.5065], ["In", "2d", 0, 0.5, 0.5], ["In", "4i", 0.3288, 0, -0.0035], ["In", "4i", 0.3949, 0, 0.7323]], "relaxed_in": "r²SCAN", "starting_structure": "a calculated one from the Alexandria database"}, "ground_state": {"method": "r²SCAN", "program": "dft", "energy_above_hull_meV_per_atom": 74, "magnetic_order": "antiferromagnetic"}, "notes_on_the_results": {"notes": ["By Löwdin's projections, In1's p orbital along the axis of Vzz holds 0.93 electrons, and the two across it 0.81 each on average; In2's p orbital along the axis of Vzz holds 0.91 electrons, and the two across it 0.72 each on average; In3's p orbital along the axis of Vzz holds 0.91 electrons, and the two across it 0.81 each on average. These counts move charge from anions to cations, so they compare only between sites with like neighbours, and to about 0.03 electron. In our tests an imbalance of under 0.2 electron followed the gradient poorly.", "At Zr1, Zr2, Zr3 and Ti, a coarser mesh of k-points may change the gradient by up to a quarter, or by 0.04 × 10²¹ V/m² where it is small.", "Where the asymmetry is near 1, Vzz's sign and axis say little.", "The remaining notes are on the crystal's structure and ground state.", "In its magnetic order, a distortion strains the crystal by up to 0.2% and shifts atoms by up to 0.03 Å, which is averaged out in the structure that is given."]}, "run_times": {"this_property": ["r²SCAN single point with electric field gradients, 2 runs (24 atoms, spin-polarised): 2.0 min (224 k-points) and 6.8 min (384 k-points) on 16 vCPUs.", "r²SCAN single point (24 atoms, 192 k-points, spin-polarised): 2.3 min on 16 vCPUs (AMD EPYC).", "Together these used 3.0 vCPU-hours."]}}